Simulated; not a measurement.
{"formula": "MnRhPt14", "space_group": "Amm2", "property": "relaxed structure and formation energy", "method": {"name": "r²SCAN", "program": "dft", "known_error": "On magnetic metals in our tests, it missed measured formation enthalpies by 0.08 eV per atom and volumes by 2% on average. Its competing phases and elements may have used any of our builds. Put on one zero, their energies agreed within 0.13 meV per atom in nine of ten, but about one magnetic run in fifty ended in another state."}, "notes": ["A learned potential took the relaxation's first steps, and DFT finished it. No distortion of lower symmetry was looked for, except any that an order of spins or orbitals brings, so the crystal may be unstable against one.", "The values with spin–orbit coupling rest on a further run, with no atom moved and the spins started along c. All the others leave it out.", "The hull is built from a list of measured and predicted phases of these elements, in the same method. Most of those were relaxed by a learned potential and then loosely by DFT, which in a few left the potential's cell as it was.", "In our tests the cohesive energies of 22 transition metals missed by 0.4 eV per atom on average, and a compound carries its elements' errors in proportion.", "The states at the Fermi level are averaged over about 0.1 eV.", "A label such as Pt1 counts that element's sites, in the structure's order.", "The formation energy is relative to antiferromagnetic δ-Mn (lower in r²SCAN than its usual form), fcc Rh and fcc Pt.", "Our list of phases has no other structure of this formula, so none was compared.", "The magnetic orders were compared without spin–orbit coupling, which is strong on Rh, and can change which is lowest.", "r²SCAN can give a metal moments that are too large, or that the real one lacks, and can choose the wrong order."], "structure": {"cell": {"a": 9.22, "b": 5.517, "c": 9.547}, "sites": [["Mn", "2a", 0, 0, 0], ["Rh", "2a", 0, 0, 0.499], ["Pt", "2b", 0.5, 0, 0.1652], ["Pt", "2b", 0.5, 0, 0.6657], ["Pt", "4c", 0.2459, 0, 0.8335], ["Pt", "4c", 0.2474, 0, 0.3332], ["Pt", "4d", 0, 0.2492, 0.251], ["Pt", "4e", 0.5, 0.2498, 0.9156], ["Pt", "8f", 0.2438, 0.2498, 0.0818]], "relaxed_in": "r²SCAN", "before_relaxation": {"source": "a calculated one from the Alexandria database", "space_group": "Amm2", "cell": {"a": 9.25, "b": 5.57, "c": 9.642}, "sites": [["Mn", "2a", 0, 0, 0], ["Rh", "2a", 0, 0, 0.499], ["Pt", "2b", 0.5, 0, 0.1658], ["Pt", "2b", 0.5, 0, 0.6659], ["Pt", "4c", 0.2454, 0, 0.8344], ["Pt", "4c", 0.2478, 0, 0.3339], ["Pt", "4d", 0, 0.2493, 0.2507], ["Pt", "4e", 0.5, 0.2497, 0.9161], ["Pt", "8f", 0.2436, 0.2493, 0.0824]]}}, "values": {"formation_energy_eV_per_atom": -0.097, "energy_above_hull_meV_per_atom": 45, "cohesive_energy_eV_per_atom": 5.61, "band_gap_eV": 0.0, "states_at_fermi_level_per_eV_per_atom": 1.52, "unenhanced_sommerfeld_coefficient_mJ_per_K2_per_mol_of_atoms": 3.57, "density_g_per_cm3": 19.76, "volume_Å3_per_atom": 15.18, "magnetic_order": "antiferromagnetic", "kind_of_order_is_decided_in_this_method": true, "net_moment_μB_per_formula_unit": 0.0, "formation_energy_with_spin_orbit_eV_per_atom": -0.094, "band_gap_with_spin_orbit_eV": 0.0, "states_at_fermi_level_with_spin_orbit_per_eV_per_atom": 1.42, "dimensions_of_bonding": 3, "is_polar": true, "nearest_neighbours_Å": {"Pt–Pt": 2.74, "Rh–Pt": 2.74, "Mn–Pt": 2.75}, "neighbours": {"Mn": "10 Pt (6 at 2.75, 2 at 2.76 and 2 at 2.77 Å) and 2 Rh at 2.76 Å [anticuboctahedron]", "Rh": "10 Pt (2 at 2.74, 4 at 2.75 and 4 at 2.78 Å) and 2 Mn at 2.76 Å [anticuboctahedron]", "Pt1, Pt2 and Pt6": "12 Pt at 2.75 to 2.85 Å [anticuboctahedron]", "Pt3": "11 Pt at 2.74 to 2.84 Å and 1 Mn at 2.77 Å [cuboctahedron]", "Pt4": "11 Pt at 2.75 to 2.83 Å and 1 Rh at 2.78 Å [cuboctahedron]", "Pt5": "2 Rh at 2.74 and 2.78 Å, 8 Pt (1 at 2.75, 5 at 2.77 and 2 at 2.78 Å) and 2 Mn at 2.75 and 2.76 Å [anticuboctahedron]", "Pt7": "10 Pt at 2.74 to 2.85 Å, 1 Mn at 2.75 Å and 1 Rh at 2.75 Å [cuboctahedron]"}, "lowest_mixture_of_other_formulas": [{"formula": "MnPt8", "space_group": "I4/mmm", "share_of_atoms": 0.562, "formation_energy_eV_per_atom": -0.241, "structure_is_by_analogy": true}, {"formula": "RhPt4", "space_group": "I4/m", "share_of_atoms": 0.312, "formation_energy_eV_per_atom": -0.02, "structure_is_from": "Alexandria"}, {"formula": "Pt", "share_of_atoms": 0.125}], "energy_above_that_mixture_meV_per_atom": 45}, "run_times": {"relaxation_and_ground_state": ["The learned potential PET-OMat, first guess at the structure, which DFT may not use (16 atoms): 12 s on 4 vCPUs (AMD EPYC).", "r²SCAN single point (16 atoms, 48 k-points, spin-polarised): 1.7 min on 4 vCPUs (Intel Xeon).", "r²SCAN single point, 10 runs (spin-polarised): from 37 s (16 atoms, 160 k-points, light settings) to 6.8 min (32 atoms, 384 k-points) on 16 vCPUs (Intel Xeon), summing to 17 min.", "r²SCAN relaxation, 4 runs (spin-polarised): from 57 s (16 atoms, 180 k-points, 5 steps) to 9.2 min (32 atoms, 384 k-points, 4 steps) on 16 vCPUs (Intel Xeon), summing to 15 min.", "r²SCAN single point with band energies (32 atoms, 384 k-points, bands at 96 k-points, spin-polarised): 9.8 min on 16 vCPUs (Intel Xeon).", "r²SCAN single point with density of states (32 atoms, 48 k-points, 384-point k-mesh for the density of states, spin-polarised): 3.0 min on 16 vCPUs (Intel Xeon).", "r²SCAN+SOC single point with density of states (32 atoms, 48 k-points, 384-point k-mesh for the density of states): 8.1 min on 16 vCPUs (Intel Xeon).", "Together these used 14 vCPU-hours."]}}